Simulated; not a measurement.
{"series": "Ni adatoms on monolayer WS₂, under strain", "what_changes": "the biaxial strain", "about": "These values are gathered from the members' own records, and the series may have further members that aren't given here. A pair of members is compared in the methods that have both. The methods disagree on it if two put it in opposite orders, each by more than any stated margin, and it's otherwise too close to tell if one is within that margin. Signs are counted likewise. A percentage is null where the mean size is within the margin. Agreement between methods doesn't show that they're right.", "quantities": [{"quantity": "barrier for hopping, in the easiest direction, in eV", "methods_and_checks": ["Plane-wave PAW in the DFT code. Sites and paths were searched on a learned potential that was corrected to each member's first method, and were converged in every semilocal one, while any hybrid's values are single points. A barrier for hopping is the highest saddle on the lowest route that was found from the adatom's lowest site to a copy of it, less that site's energy. On flat faces, mostly of metals, r²SCAN+rVV10's barriers have a median error of 26% against 87 measurements, which misses our mark of 20%. Only 9 of them weren't on metals."], "members": [{"member": "no strain", "note": "Its own record lists a doubt.", "r²SCAN+rVV10": 0.977, "rev-vdW-DF2": 0.885, "PBEsol": 0.973, "HSE06": 0.855}, {"member": "1.5% of biaxial tension", "note": "Its own record lists a doubt.", "r²SCAN+rVV10": 0.934, "rev-vdW-DF2": 0.847, "PBEsol": 0.929, "HSE06": 0.817}, {"member": "3% of biaxial tension", "note": "Its own record lists a doubt.", "r²SCAN+rVV10": 0.886, "rev-vdW-DF2": 0.803, "PBEsol": 0.879, "HSE06": 0.773}], "agreement": {"margin": 0.02, "all methods": {"on_each_member's_sign": {"agree": 3, "disagree": 0}, "on_each_pair's_order": {"agree": 3, "disagree": 0}}, "rev-vdW-DF2 against r²SCAN+rVV10": {"on_each_member's_sign": {"agree": 3, "disagree": 0}, "on_each_pair's_order": {"agree": 3, "disagree": 0}, "mean_difference": -0.0873, "mean_absolute_difference_as_percent_of_the_mean_size": 9.4, "mean_absolute_difference_in_changes_between_members_as_percent_of_their_mean_size": 9.9}, "PBEsol against r²SCAN+rVV10": {"on_each_member's_sign": {"agree": 3, "disagree": 0}, "on_each_pair's_order": {"agree": 3, "disagree": 0}, "mean_difference": -0.00533, "mean_absolute_difference_as_percent_of_the_mean_size": 0.6, "mean_absolute_difference_in_changes_between_members_as_percent_of_their_mean_size": 3.3}, "HSE06 against r²SCAN+rVV10": {"on_each_member's_sign": {"agree": 3, "disagree": 0}, "on_each_pair's_order": {"agree": 3, "disagree": 0}, "mean_difference": -0.117, "mean_absolute_difference_as_percent_of_the_mean_size": 12.6, "mean_absolute_difference_in_changes_between_members_as_percent_of_their_mean_size": 9.9}}}, {"quantity": "adsorption energy, in eV", "methods_and_checks": ["Plane-wave PAW in the DFT code. Sites and paths were searched on a learned potential that was corrected to each member's first method, and were converged in every semilocal one, while any hybrid's values are single points. An adsorption energy is from the clean slab and the free atom, and is negative where the atom binds. Against 26 measured adsorption energies of metal atoms, nearly all on metals, r²SCAN+rVV10's median error is 26% (0.53 eV; always guessing the measured median gives 15%), and it binds too strongly in 21. That misses our mark of 10%."], "members": [{"member": "no strain", "note": "Its own record lists a doubt.", "r²SCAN+rVV10": -2.991, "rev-vdW-DF2": -3.171, "PBEsol": -3.805, "HSE06+D3(BJ)": -2.205}, {"member": "1.5% of biaxial tension", "note": "Its own record lists a doubt.", "r²SCAN+rVV10": -3.045, "rev-vdW-DF2": -3.224, "PBEsol": -3.855, "HSE06+D3(BJ)": -2.25}, {"member": "3% of biaxial tension", "note": "Its own record lists a doubt.", "r²SCAN+rVV10": -3.098, "rev-vdW-DF2": -3.276, "PBEsol": -3.904, "HSE06+D3(BJ)": -2.294}], "agreement": {"margin": 0.02, "all methods": {"on_each_member's_sign": {"agree": 3, "disagree": 0}, "on_each_pair's_order": {"agree": 3, "disagree": 0}}, "rev-vdW-DF2 against r²SCAN+rVV10": {"on_each_member's_sign": {"agree": 3, "disagree": 0}, "on_each_pair's_order": {"agree": 3, "disagree": 0}, "mean_difference": -0.179, "mean_absolute_difference_as_percent_of_the_mean_size": 5.9, "mean_absolute_difference_in_changes_between_members_as_percent_of_their_mean_size": 1.9}, "PBEsol against r²SCAN+rVV10": {"on_each_member's_sign": {"agree": 3, "disagree": 0}, "on_each_pair's_order": {"agree": 3, "disagree": 0}, "mean_difference": -0.81, "mean_absolute_difference_as_percent_of_the_mean_size": 26.6, "mean_absolute_difference_in_changes_between_members_as_percent_of_their_mean_size": 7.5}, "HSE06+D3(BJ) against r²SCAN+rVV10": {"on_each_member's_sign": {"agree": 3, "disagree": 0}, "on_each_pair's_order": {"agree": 3, "disagree": 0}, "mean_difference": 0.795, "mean_absolute_difference_as_percent_of_the_mean_size": 26.1, "mean_absolute_difference_in_changes_between_members_as_percent_of_their_mean_size": 16.8}}}]}